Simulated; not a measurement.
{"material": "amorphous SiO₂/largely crystalline HfO₂ with an oxide layer of 50% Dy and 50% Hg", "family": "dipole layers between amorphous silica and largely crystalline hafnia", "design": {"dopant": "Hg", "codopant": "Dy", "share": 50}, "added_cations_1e14_per_cm2": {"Dy": 3.63, "Hg": 3.63}, "method": "Learned potentials made this structure. NEP89 quenched the two films, and PET-MAD relaxed them, and then, with every mass set to 25 u, melted the middle of the stack at 5000 K, held it at 3200 K for 4.5 ps, cooled it to 1400 K in 9 ps and then to 100 K, and relaxed it. r²SCAN in our DFT code at 500 eV (PAW, Γ point, dipole correction) then relaxed it for up to 12 steps, towards 0.12 eV/Å. Atoms tagged 0 stayed where the potentials put them, and those tagged 2 moved as one body. The undoped stacks' and crystalline oxides' values were calculated beforehand in our DFT code, with the same PAW files. A threshold shift is the vacuum step of a blank, which is the same stack with a layer of HfO₂, less this stack's. The learned potential is poor for open 4f shells, so it melted Y in place of Dy, and only the DFT relaxation tells the two apart. There Dy is trivalent, with its 4f electrons held in the core, so their levels are left out of the gap.", "check_against_measurements": "This method missed its check: for six elements, differences between mean shifts were 0.32 V off, where 0.25 was allowed and predicting no change gives 0.44. That supports a large change's direction, and not its size. The other quantities are unchecked. Measured with Dy alone, in other stacks: about −0.25 V from a 1 nm cap, of which an unknown share reached the interface (Van Elshocht et al., Journal of Vacuum Science and Technology B 27, 209, 2009). No measured shift was compared for Hg.", "limits": "There is no silicon channel, gate metal or fixed charge, and the layer was put at the interface by hand. The potentials have no explicit long-range electrostatics. PET-MAD's energies favour large dipoles more than r²SCAN's do, so it probably exaggerates differences between layers. The slab's free faces can set its gap. The melt's height is fixed by an assumed volume for each oxide, which the added thickness mostly repeats.", "note": "This is one small glass. Its step scatters from glass to glass by 0.6 to 1.2 V, depending on the layer, so only the mean of many is a prediction. A state's shares are as our DFT code divides it among the atoms, and another division would give other shares.", "caution": "Some of these results are doubtful; see the notes after them.", "zero_of_the_shifts": "The blank only adds HfO₂ to HfO₂, which should shift nothing, yet its vacuum step lies 0.26 ± 0.05 V from that of the stack with no layer, for an unknown cause. So the zero of these shifts is unsure by about that much, and those from the blank were mostly more negative than the measured ones.", "r2SCAN": {"vacuum_step_hafnia_less_silica_eV": -0.084, "slab_gap_eV": 1.939, "highest_filled_state_shares": {"O": 0.96, "Si": 0.0, "Hf": 0.04, "Hg": 0.0, "Dy": 0.0}, "lowest_empty_state_shares": {"O": 0.48, "Si": 0.0, "Hf": 0.07, "Hg": 0.44, "Dy": 0.01}, "threshold_shift_V": -1.618, "largest_force_left_eV_per_angstrom": 0.074, "dopants": {"Dy": {"effective_coordination_number": 4.91, "oxygen_bond_angstrom": 2.233, "share_of_its_oxygens_on_Si": 0.26, "share_of_its_oxygens_on_Hf": 0.79}, "Hg": {"effective_coordination_number": 2.08, "oxygen_bond_angstrom": 2.059, "share_of_its_oxygens_on_Si": 0.25, "share_of_its_oxygens_on_Hf": 0.88}}, "Si_O_Si_bridges": 41, "oxygens_on_one_Si": 14, "O_O_bonds": 0}, "structure_from_the_learned_potentials": {"cell_angstrom": [10.5, 10.5, 29.0], "elements": "O O O O O Si Si Si Si O Si Si O O O O O O O O Si Si O O Si Si O O O O Si O O Si Si O O Si O O Si Si Si Si O Si O O O O O O Si Si O O O Si O O O O O Si O O O O O Si O O Hf O Hf Hf Hf Hf O O O O O O O O O O O Hf O O O O O O O O O O O O O O Hf Hf Hf O O O O O Hf Hf Hf O O O O O Hf Hf Hf Hf Hf Hf O Hf O Hf Hf O O O O O Hf Hf O O Hf O O O O Hg O O Hg O O Dy Dy O Dy Hg Dy O O O Hg O", "tags": "011010011110010011100101011000111100001111111011100001110000000000111001221111211121211221222121121212211212212121211212122122221122111121222112111111111111111111", "positions_angstrom": [[1.5, 6.109, 8.548], [9.295, 6.156, 12.476], [2.112, 0.883, 9.78], [9.453, 1.032, 5.221], [1.151, 1.947, 14.693], [4.208, 8.184, 6.226], [9.647, 2.476, 6.016], [9.051, 0.757, 11.302], [1.864, 9.774, 10.236], [3.234, 8.888, 10.232], [7.324, 4.688, 9.511], [3.072, 6.487, 8.414], [7.533, 4.379, 7.917], [10.041, 6.976, 10.097], [8.498, 3.562, 5.602], [2.8, 2.696, 7.54], [1.403, 9.795, 11.776], [8.802, 4.717, 10.233], [6.779, 5.469, 12.641], [9.347, 2.106, 7.579], [7.524, 4.675, 6.331], [9.838, 5.698, 11.016], [7.769, 8.031, 7.659], [4.584, 0.035, 11.208], [6.704, 9.218, 7.689], [0.434, 7.358, 8.805], [8.198, 2.138, 11.653], [3.265, 4.152, 5.456], [8.193, 6.123, 5.946], [9.105, 8.671, 5.419], [0.602, 2.239, 16.195], [5.589, 2.206, 12.263], [9.37, 0.637, 9.716], [6.689, 2.233, 11.075], [9.963, 10.041, 5.732], [0.976, 9.902, 5.213], [5.645, 8.907, 6.504], [2.952, 1.328, 8.404], [6.635, 0.925, 10.135], [1.628, 2.765, 17.338], [5.613, 5.879, 11.561], [3.548, 7.56, 11.104], [8.015, 6.056, 13.463], [4.722, 0.862, 12.589], [8.434, 9.96, 11.931], [2.338, 2.895, 5.983], [8.307, 5.364, 14.896], [3.623, 6.463, 9.92], [6.42, 5.915, 10.096], [3.351, 7.867, 7.579], [0.69, 3.065, 5.851], [9.98, 10.101, 7.354], [4.397, 5.188, 6.094], [5.344, 0.02, 9.79], [5.898, 9.165, 9.115], [3.245, 1.116, 13.167], [5.934, 4.643, 5.891], [2.359, 10.478, 5.828], [3.961, 5.355, 7.662], [3.424, 9.337, 5.406], [2.252, 0.192, 7.46], [2.692, 1.472, 5.233], [4.458, 0.77, 8.668], [8.807, 7.499, 6.552], [10.143, 7.243, 7.416], [4.354, 6.725, 5.479], [0.961, 8.841, 9.219], [6.478, 3.453, 10.091], [0.779, 4.956, 11.368], [9.003, 0.622, 8.136], [7.481, 0.161, 7.706], [2.538, 7.274, 12.316], [3.993, 5.062, 23.358], [5.143, 3.311, 23.783], [1.182, 1.572, 19.039], [2.68, 9.661, 16.932], [7.233, 7.051, 16.159], [9.734, 9.514, 16.684], [10.393, 3.32, 23.787], [9.677, 1.972, 19.063], [0.875, 5.767, 14.943], [7.17, 3.371, 19.989], [2.701, 3.318, 23.734], [0.355, 0.713, 16.831], [5.464, 5.062, 21.969], [5.812, 5.675, 16.46], [6.837, 6.716, 20.118], [5.463, 8.564, 21.967], [10.39, 10.319, 23.782], [7.677, 8.443, 19.672], [7.948, 10.318, 23.733], [7.99, 8.567, 21.775], [5.464, 1.565, 21.964], [9.176, 9.564, 18.603], [2.699, 10.315, 23.73], [0.884, 10.33, 20.152], [7.644, 7.527, 14.021], [2.743, 1.57, 21.775], [8.091, 5.368, 17.47], [2.741, 8.569, 21.77], [10.394, 1.213, 12.19], [5.14, 10.314, 23.78], [5.138, 6.812, 23.782], [6.8, 8.399, 17.803], [3.901, 5.93, 16.423], [1.329, 10.32, 22.257], [6.28, 10.167, 16.952], [7.992, 5.066, 21.778], [10.389, 6.816, 23.783], [3.474, 4.183, 15.316], [7.947, 6.82, 23.733], [1.505, 6.916, 20.112], [6.582, 3.314, 22.258], [7.882, 1.582, 19.627], [1.332, 3.32, 22.259], [1.496, 3.256, 20.105], [4.468, 0.319, 16.289], [7.993, 1.57, 21.776], [6.889, 10.306, 20.061], [7.95, 3.318, 23.734], [9.923, 5.264, 16.358], [3.991, 8.563, 23.356], [9.242, 8.567, 23.361], [1.839, 5.088, 19.376], [6.578, 6.814, 22.258], [9.245, 5.066, 23.362], [2.697, 6.819, 23.726], [3.996, 1.564, 23.358], [9.223, 7.511, 16.394], [1.376, 0.282, 13.524], [6.58, 10.315, 22.257], [0.213, 8.569, 21.971], [8.017, 10.399, 15.976], [10.184, 9.628, 14.426], [9.358, 7.307, 19.776], [3.831, 6.585, 14.511], [9.245, 1.569, 23.362], [0.423, 8.517, 19.525], [0.215, 1.573, 21.971], [2.742, 5.064, 21.773], [1.327, 6.818, 22.254], [2.734, 0.421, 18.392], [3.3, 5.24, 18.176], [0.213, 5.068, 21.969], [5.077, 7.472, 11.793], [6.896, 3.574, 17.249], [0.184, 5.242, 18.242], [6.09, 8.694, 15.464], [3.9, 2.296, 15.876], [0.992, 8.667, 17.569], [6.738, 1.525, 17.807], [7.691, 9.67, 13.867], [8.524, 5.253, 19.668], [9.872, 3.294, 16.104], [2.756, 5.242, 13.291], [0.37, 3.069, 11.755], [4.252, 8.608, 14.244], [5.597, 10.389, 13.543], [2.358, 9.601, 14.872], [3.735, 8.01, 16.791], [0.442, 7.666, 14.272], [4.375, 4.939, 11.932]]}, "structure_after_r2SCAN": {"cell_angstrom": [10.5, 10.5, 29.0], "elements": "O O O O O Si Si Si Si O Si Si O O O O O O O O Si Si O O Si Si O O O O Si O O Si Si O O Si O O Si Si Si Si O Si O O O O O O Si Si O O O Si O O O O O Si O O O O O Si O O Hf O Hf Hf Hf Hf O O O O O O O O O O O Hf O O O O O O O O O O O O O O Hf Hf Hf O O O O O Hf Hf Hf O O O O O Hf Hf Hf Hf Hf Hf O Hf O Hf Hf O O O O O Hf Hf O O Hf O O O O Hg O O Hg O O Dy Dy O Dy Hg Dy O O O Hg O", "tags": "011010011110010011100101011000111100001111111011100001110000000000111001221111211121211221222121121212211212212121211212122122221122111121222112111111111111111111", "positions_angstrom": [[1.5, 6.109, 8.548], [9.388, 6.034, 12.459], [2.121, 0.869, 9.776], [9.453, 1.032, 5.221], [1.192, 1.902, 14.62], [4.208, 8.184, 6.226], [9.647, 2.476, 6.016], [9.077, 0.724, 11.303], [1.883, 9.753, 10.226], [3.252, 8.872, 10.229], [7.385, 4.677, 9.514], [3.072, 6.487, 8.414], [7.533, 4.379, 7.917], [10.078, 6.964, 10.11], [8.498, 3.562, 5.602], [2.8, 2.696, 7.54], [1.395, 9.747, 11.75], [8.888, 4.675, 10.18], [6.855, 5.421, 12.607], [9.347, 2.106, 7.579], [7.524, 4.675, 6.331], [9.923, 5.643, 10.986], [7.769, 8.031, 7.659], [4.628, -0.004, 11.201], [6.704, 9.218, 7.689], [0.441, 7.36, 8.804], [8.221, 2.097, 11.671], [3.265, 4.152, 5.456], [8.193, 6.123, 5.946], [9.105, 8.671, 5.419], [0.698, 2.129, 16.155], [5.61, 2.158, 12.273], [9.384, 0.646, 9.708], [6.715, 2.218, 11.093], [9.963, 10.041, 5.732], [0.976, 9.902, 5.213], [5.645, 8.907, 6.504], [2.952, 1.328, 8.404], [6.642, 0.947, 10.105], [1.752, 2.632, 17.279], [5.698, 5.868, 11.535], [3.606, 7.548, 11.1], [8.108, 5.954, 13.448], [4.778, 0.788, 12.598], [8.467, 9.909, 11.894], [2.338, 2.895, 5.983], [8.429, 5.24, 14.854], [3.641, 6.459, 9.906], [6.51, 5.928, 10.073], [3.351, 7.867, 7.579], [0.69, 3.065, 5.851], [9.98, 10.101, 7.354], [4.397, 5.188, 6.094], [5.361, 0.024, 9.782], [5.904, 9.164, 9.109], [3.295, 1.01, 13.167], [5.934, 4.643, 5.891], [2.359, 10.478, 5.828], [3.961, 5.355, 7.662], [3.424, 9.337, 5.406], [2.252, 0.192, 7.46], [2.692, 1.472, 5.233], [4.458, 0.77, 8.668], [8.807, 7.499, 6.552], [10.143, 7.243, 7.416], [4.354, 6.725, 5.479], [0.981, 8.837, 9.193], [6.538, 3.466, 10.137], [0.866, 4.9, 11.306], [9.003, 0.622, 8.136], [7.481, 0.161, 7.706], [2.627, 7.255, 12.333], [4.153, 4.963, 23.314], [5.303, 3.212, 23.739], [1.339, 1.478, 19.038], [2.736, 9.573, 16.885], [7.32, 6.955, 16.136], [9.812, 9.415, 16.672], [10.552, 3.222, 23.743], [9.829, 1.844, 19.001], [1.014, 5.694, 14.928], [7.331, 3.256, 19.949], [2.86, 3.22, 23.69], [0.494, 0.572, 16.726], [5.623, 4.963, 21.925], [5.91, 5.601, 16.414], [6.976, 6.606, 20.064], [5.622, 8.465, 21.922], [10.549, 10.221, 23.738], [7.79, 8.343, 19.641], [8.107, 10.219, 23.688], [8.149, 8.469, 21.731], [5.624, 1.466, 21.92], [9.289, 9.487, 18.586], [2.858, 10.217, 23.685], [1.032, 10.231, 20.111], [7.75, 7.428, 14.003], [2.902, 1.472, 21.73], [8.197, 5.255, 17.42], [2.9, 8.47, 21.726], [10.42, 1.175, 12.189], [5.3, 10.216, 23.735], [5.297, 6.714, 23.738], [6.911, 8.292, 17.763], [4.013, 5.81, 16.329], [1.488, 10.222, 22.212], [6.369, 10.059, 16.931], [8.151, 4.968, 21.733], [10.548, 6.718, 23.739], [3.557, 4.074, 15.228], [8.106, 6.722, 23.688], [1.637, 6.825, 20.062], [6.741, 3.216, 22.213], [8.035, 1.466, 19.601], [1.491, 3.222, 22.214], [1.649, 3.172, 20.06], [4.56, 0.207, 16.224], [8.152, 1.471, 21.732], [7.007, 10.211, 20.013], [8.11, 3.219, 23.69], [10.05, 5.171, 16.33], [4.15, 8.465, 23.311], [9.401, 8.468, 23.316], [1.963, 5.004, 19.331], [6.737, 6.715, 22.214], [9.404, 4.968, 23.317], [2.856, 6.72, 23.681], [4.156, 1.465, 23.314], [9.321, 7.398, 16.382], [1.4, 0.204, 13.516], [6.739, 10.217, 22.213], [0.372, 8.47, 21.926], [8.106, 10.296, 15.953], [10.237, 9.52, 14.383], [9.477, 7.213, 19.713], [4.024, 6.474, 14.415], [9.404, 1.471, 23.317], [0.547, 8.417, 19.502], [0.374, 1.474, 21.926], [2.902, 4.965, 21.728], [1.486, 6.719, 22.21], [2.862, 0.324, 18.339], [3.374, 5.165, 18.084], [0.372, 4.97, 21.924], [5.151, 7.452, 11.746], [7.224, 3.399, 17.234], [0.296, 5.138, 18.208], [6.2, 8.619, 15.428], [3.971, 2.182, 15.815], [1.086, 8.557, 17.537], [6.871, 1.414, 17.766], [7.767, 9.568, 13.853], [8.657, 5.161, 19.637], [9.969, 3.191, 16.107], [2.868, 5.173, 13.254], [0.421, 3.028, 11.751], [4.322, 8.549, 14.282], [5.677, 10.312, 13.519], [2.392, 9.525, 14.838], [3.805, 7.925, 16.625], [0.526, 7.582, 14.275], [4.46, 4.914, 11.857]]}, "notes_on_the_results": {"known_limit": "Where our DFT code holds a lanthanide's 4f shell in the core, it uses pslibrary's PAW files with an added f projector. That projector was set by agreement with VASP, so a repeat in VASP isn't wholly independent. "}, "run_times": ["melt and quench of 2 cells with the learned potential PET-MAD, 64 runs (162 atoms): 2,277 to 5,205 s each on 4 vCPUs (AMD EPYC, Intel Xeon).", "r²SCAN relaxation in our DFT code, 122 runs (162 atoms): 187 to 1,549 s each on 16 vCPUs (AMD EPYC, Intel Xeon).", "HSE06 single point in our DFT code, 3 runs (162 atoms): 560 to 1,473 s each on 16 vCPUs (AMD EPYC, Intel Xeon)."]}